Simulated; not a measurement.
{"formula": "MnNi4", "space_group": "I4/m", "property": "surface energy and work function", "of": {"face": "(1 0 1)", "termination": "half a plane of Mn, with Ni at 0.59 Å beneath it as cut"}, "method": {"name": "r²SCAN on a slab", "program": "dft", "known_error": "In our r²SCAN tests on four faces of Fe and Ni, work functions were 0.25 to 1.0 eV too low, and Fe's mean surface energy matched measurement; other magnets' are untested."}, "notes": ["The slab was started in the crystal's magnetic order, and no other was tried at the face.", "The surface stress is rough: in our test on one face of a metal, it went from 0.8 to 1.9 N/m with the mesh and the thickness.", "The moments are sizes, for each element's outermost atoms, however deep those lie. Each is within a sphere whose radius is about 0.4 of its atom's shortest bond, so a change in that bond at the face changes the value by that alone.", "The cut leaves half of one plane on each side, and a face that ends in a whole plane can have very different values.", "The cut breaks 37.8 Ni–Ni (2.44 to 2.54 Å) and 32.4 Mn–Ni (2.50 to 2.52 Å) bonds per nm², for the two new faces together.", "The slab is bare and stoichiometric. A learned potential (PET-OMat) chose its cut and starting positions, from which r²SCAN relaxed it. A reconstruction may have been missed, and no other thickness was tried.", "The remaining notes are on the crystal's structure and ground state.", "r²SCAN can give a metal moments that are too large, or that the real one lacks, and can choose the wrong order."], "structure": {"cell": {"a": 5.593, "c": 3.552}, "sites": [["Mn", "2a", 0, 0, 0], ["Ni", "8h", 0.195, 0.4027, 0]], "relaxed_in": "r²SCAN", "starting_structure": "a calculated one from the Alexandria database", "slab": {"atoms": 40, "thickness_A": 12.0, "surface_cell": {"a": 4.34, "b": 8.67, "gamma": 99.7}}}, "values": {"surface_energy_J_per_m2": 2.42, "work_function_eV": 4.06, "tensile_surface_stress_averaged_over_directions_N_per_m": 2.1, "outer_atoms_move_out_from_slab_middle_A": {"Mn": 0.0}, "moment_within_spheres_of_topmost_atoms_μB": {"Mn": 4.04, "Ni": 0.95}, "their_moment_within_spheres_in_the_crystal_μB": {"Mn": 3.56, "Ni": 0.78}}, "ground_state": {"method": "r²SCAN", "program": "dft", "energy_above_hull_meV_per_atom": 54, "magnetic_order": "ferromagnetic"}, "notes_on_the_results": {"notes": ["Another cut of this face gives 2.4 J/m², as the mean of its two sides."]}, "run_times": {"this_property": ["The learned potential PET-OMat, first guess at the structure, which DFT may not use (5 atoms): 10 s on 4 vCPUs (AMD EPYC).", "The learned potential PET-OMat, screening and relaxations of candidate slabs, 3 runs (at most 96 atoms): from 19 s (1 face) to 67 s (15 faces) on 16 vCPUs, summing to 1.9 min.", "r²SCAN relaxation in a fixed cell, 2 runs (spin-polarised, cell with vacuum, 4 steps): 54 s (25 atoms, 54 k-points) and 56 s (15 atoms, 121 k-points) on 16 vCPUs (AMD EPYC).", "r²SCAN single point (25 atoms, 117 k-points, spin-polarised, cell with vacuum): 84 s on 16 vCPUs (AMD EPYC).", "r²SCAN single point, 4 runs (spin-polarised): from 3.6 min (5 atoms, 4,352 k-points) to 7.0 min (15 atoms, 256 k-points, cell with vacuum) on 4 vCPUs (Intel Xeon), summing to 19 min.", "r²SCAN relaxation in a fixed cell, 4 runs (spin-polarised, cell with vacuum): from 82 s (30 atoms, 55 k-points, 4 steps) to 6.9 min (30 atoms, 54 k-points, 5 steps) on 16 vCPUs, summing to 14 min.", "r²SCAN single point, 6 runs (spin-polarised): from 56 s (30 atoms, 112 k-points, cell with vacuum) to 5.4 min (30 atoms, 117 k-points, cell with vacuum) on 16 vCPUs, summing to 16 min.", "r²SCAN single point (20 atoms, 169 k-points, spin-polarised, cell with vacuum): 9 s on one H100 GPU.", "Together these used 11 vCPU-hours and 9 s of an H100.", "These runs were for 6 cuts of its faces together."]}}